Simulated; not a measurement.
{"formula": "Pd8Sn2Sb", "space_group": "C2/m", "property": "plasma frequency and Fermi velocity", "method": {"name": "r²SCAN", "program": "The DFT code and BoltzTraP2 26.3.1", "known_error": "In our tests on 28 metals, its plasma frequencies missed the measured ones by 13% in the median and were mostly too high, most of all in the magnets Fe and FeSn, at 1.7 and 2.6 times the measured."}, "notes": ["BoltzTraP2 interpolated the bands from 2573 irreducible k-points. The sums over the Fermi surface are at 300 K, without spin–orbit coupling. The plasma frequency is Drude's, unscreened. All electrons are taken to have one mean free path λ, which isn't calculated. Correlations that make electrons heavier are left out."], "structure": {"cell": {"a": 14.685, "b": 4.186, "c": 6.244, "beta": 107.31}, "sites": [["Pd", "4i", 0.0912, 0, 0.4527], ["Pd", "4i", 0.1694, 0, 0.9288], ["Pd", "4i", 0.3311, 0, 0.7648], ["Pd", "4i", 0.4707, 0, 0.2482], ["Sn", "4i", 0.3009, 0, 0.3282], ["Sb", "2a", 0, 0, 0]], "relaxed_in": "r²SCAN", "starting_structure": "a calculated one from the Alexandria database"}, "values": {"plasma_frequency_eV": 5.14, "rms_fermi_velocity_1e5_m_per_s": 6.55, "resistivity_times_mean_free_path_1e-16_ohm_m2": 13.0, "lowest_plasma_frequency_eV": 4.53, "highest_plasma_frequency_eV": 5.61, "resistivity_times_mean_free_path_along_best_axis_1e-16_ohm_m2": 11.3, "resistivity_times_mean_free_path_along_worst_axis_1e-16_ohm_m2": 16.3}, "ground_state": {"method": "r²SCAN", "program": "dft", "energy_above_hull_meV_per_atom": 42, "magnetic_order": "none"}, "notes_on_the_results": {"notes": ["The plasma frequency is 5.61 eV at 3° from the normal to the ab plane, 5.22 along b and 4.53 at 3° from a, with a root mean square of 5.14. On their own k-mesh, these sums have 0.39 states per eV and atom at the Fermi level.", "The resistivity times λ is 11.3 × 10⁻¹⁶ Ω m² at 5° from the normal to the ab plane, 12.2 along b and 16.3 at 5° from a, with a harmonic mean of 13.0."]}, "run_times": {"this_property": ["r²SCAN single point with band energies, 9 runs (11 atoms, 240 k-points): from 20 s (bands at 121 k-points) to 57 s (bands at 914 k-points) on 16 vCPUs (Intel Xeon), summing to 5.8 min.", "BoltzTraP2, band interpolation and Boltzmann transport, 4 runs (11 atoms, 5 bands): from 5 s (121 irreducible k-points) to 31 s (2,573 irreducible k-points) on 4 vCPUs (AMD EPYC), summing to 49 s.", "Together these used 96 vCPU-minutes."]}}